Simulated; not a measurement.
{"formula": "NiF2", "space_group": "P4_2/mnm", "property": "infrared spectrum", "method": {"name": "PBEsol+U (U = 6.2 eV on Ni), from the harmonic vibrations at Γ and the Born charges", "program": "dft", "known_error": "In our tests of r²SCAN on 200 measured infrared and Raman lines of 41 crystals, half of the frequencies were within 1.6% and nine in ten within 7%, soft ones worst, but no intensity was compared with a measurement; none of those tests was in PBEsol+U."}, "notes": ["By symmetry, the optical modes are A1g + B1g + B2g + Eg, seen in Raman spectra alone; A2u + 3Eu, seen in infrared spectra alone; and A2g + 2B1u, seen in neither.", "The lines are at their harmonic, transverse frequencies. Stability away from Γ wasn't calculated. Intensities are areas, averaged over directions and for a mole of the formula as it's written. A relative one has the largest as 100, and is null where symmetry forbids the line. Brackets give the direction of the field that is absorbed. Only the main shares of the kinetic energy are given. A line with no motion named may still stretch bonds.", "The remaining notes are on the crystal's structure and ground state.", "In our tests on five chlorides and bromides, the gap in r²SCAN with a U was up to 1.5 eV too narrow. We have tested no fluoride, whose gap may be several eV too narrow.", "r²SCAN+U can choose the wrong magnetic order, or give one to a crystal that really has none."], "values": {"infrared_active_lines": 4, "strongest_line_cm-1": 432, "its_intensity_km_per_mol": 320, "total_intensity_km_per_mol": 640, "highest_polar_longitudinal_frequency_cm-1": 539, "lines": [{"frequency_cm-1": 64, "symmetry": "B1g", "relative_intensity": null, "raman_active": true, "kinetic_energy": "F 100%"}, {"frequency_cm-1": 155, "symmetry": "B1u", "relative_intensity": null, "raman_active": false, "kinetic_energy": "Ni 78%, F 22%"}, {"frequency_cm-1": 216, "symmetry": "Eu (⊥ c)", "relative_intensity": 21, "raman_active": false, "kinetic_energy": "F 76%, Ni 24%"}, {"frequency_cm-1": 248, "symmetry": "A2g", "relative_intensity": null, "raman_active": false, "kinetic_energy": "F 100%"}, {"frequency_cm-1": 282, "symmetry": "Eu (⊥ c)", "relative_intensity": 8, "raman_active": false, "kinetic_energy": "Ni 96%"}, {"frequency_cm-1": 303, "symmetry": "Eg", "relative_intensity": null, "raman_active": true, "kinetic_energy": "F 100%"}, {"frequency_cm-1": 367, "symmetry": "A2u (∥ c)", "relative_intensity": 71, "raman_active": false, "kinetic_energy": "F 61%, Ni 39%", "motion": "stretches Ni–F"}, {"frequency_cm-1": 389, "symmetry": "B1u", "relative_intensity": null, "raman_active": false, "kinetic_energy": "F 78%, Ni 22%", "motion": "stretches Ni–F"}, {"frequency_cm-1": 402, "symmetry": "A1g", "relative_intensity": null, "raman_active": true, "kinetic_energy": "F 100%", "motion": "stretches Ni–F"}, {"frequency_cm-1": 432, "symmetry": "Eu (⊥ c)", "relative_intensity": 100, "raman_active": false, "kinetic_energy": "F 80%, Ni 20%", "motion": "stretches Ni–F"}, {"frequency_cm-1": 525, "symmetry": "B2g", "relative_intensity": null, "raman_active": true, "kinetic_energy": "F 100%", "motion": "stretches Ni–F"}]}, "structure": {"cell": {"a": 4.66, "c": 3.084}, "sites": [["Ni", "2a", 0, 0, 0], ["F", "4f", 0.3035, 0.3035, 0]], "relaxed_in": "r²SCAN+U (U = 2.4 eV on Ni)", "starting_structure": "a measured one from the Crystallography Open Database"}, "ground_state": {"method": "r²SCAN+U", "program": "dft", "energy_above_hull_meV_per_atom": 0, "magnetic_order": "antiferromagnetic"}, "notes_on_the_results": {"notes": ["Perturbation theory here doesn't take r²SCAN+U with spin, so the crystal was relaxed again in PBEsol+U, with a U of 6.2 eV on Ni. These results are for that crystal, and the structure that is given is the one from which it began. The new cell is 0.3% larger, and its gap on the k-mesh is 4.89 eV.", "The Born charges, as means over directions and each element's atoms, are 2.16 for Ni and −1.08 for F."]}, "run_times": {"this_property": ["PBEsol+U single point, 2 runs (6 atoms, spin-polarised): 3 s (128 k-points) and 7 s (512 k-points) on 4 vCPUs (AMD EPYC).", "PBEsol+U relaxation (6 atoms, 128 k-points, spin-polarised, 5 steps): 9 s on 4 vCPUs (AMD EPYC).", "PBEsol+U single point with band energies, 2 runs (6 atoms, 512 k-points, spin-polarised): 8 s (bands at 30 k-points) and 11 s (bands at 166 k-points) on 4 vCPUs (AMD EPYC).", "PBEsol+U DFPT Γ-point phonons, permittivity and Born charges with their ground state (6 atoms, 128 k-points, spin-polarised): 64 s on 4 vCPUs (AMD EPYC).", "Together these used 6.8 vCPU-minutes."]}}